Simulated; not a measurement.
{"formula": "GaPoCl", "space_group": "Pnnm", "property": "relaxed structure and formation energy", "method": {"name": "r²SCAN+rVV10", "program": "our DFT code", "known_error": "On layered crystals in our tests, it missed measured formation enthalpies by 0.08 eV per atom and volumes by 1.9% on average."}, "notes": ["A learned potential took the relaxation's first steps, and DFT finished it. No distortion of lower symmetry was looked for, except any that an order of spins or orbitals brings, so the crystal may be unstable against one.", "The values with spin–orbit coupling rest on a further run, with no atom moved. All the others leave it out. In our tests on six compounds, our DFT code and VASP differed by 0.01 eV per atom on average in the coupling's effect on the formation energy.", "The hull is built from a list of measured and predicted phases of these elements, in the same method. Most of those were relaxed by a learned potential and then loosely by DFT, which in a few left the potential's cell as it was.", "Without spin–orbit coupling, which lowers free atoms of Tl, Pb, Bi and Po, the cohesive energy is too high.", "The density takes Po's mass number as 209.", "Nearly all the compounds of Po from which the hull is built are copies of like elements' compounds, so a missing competing phase is likelier than usual.", "Polonium has no stable isotope, so this crystal is radioactive.", "Without spin–orbit coupling, the gap in r²SCAN+rVV10 of a compound of Pb, Bi or Po can be far wider than the real one, as it is in PbTe and Bi₂Te₃.", "With spin–orbit coupling a gap in r²SCAN+rVV10 is usually too narrow, so it needn't be nearer the real one than the gap without."], "values": {"formation_energy_eV_per_atom": -0.787, "energy_above_hull_meV_per_atom": 0, "cohesive_energy_eV_per_atom": 3.05, "band_gap_eV": 1.84, "gap_is_direct": true, "least_direct_gap_eV": 1.84, "density_g_per_cm3": 5.84, "volume_Å3_per_atom": 29.78, "magnetic_order": "none", "formation_energy_with_spin_orbit_eV_per_atom": -0.73, "band_gap_with_spin_orbit_eV": 1.23, "least_direct_gap_with_spin_orbit_eV": 1.23, "dimensions_of_bonding": 2, "is_polar": false, "nearest_neighbours_Å": {"Ga–Cl": 2.22, "Ga–Po": 2.72}, "neighbours": {"Ga": "1 Cl at 2.22 Å and 3 Po (1 at 2.72 and 2 at 2.74 Å)", "Po": "3 Ga (1 at 2.72 and 2 at 2.74 Å)", "Cl": "1 Ga at 2.22 Å"}, "lowest_mixture_of_other_formulas": [{"formula": "Ga3Po3Cl", "space_group": "Pnma", "share_of_atoms": 0.583, "formation_energy_eV_per_atom": -0.492, "structure_is_by_analogy": true}, {"formula": "GaCl3", "space_group": "P2_1/c", "share_of_atoms": 0.333, "formation_energy_eV_per_atom": -1.366, "structure_is_by_analogy": true}, {"formula": "Po", "space_group": "P3_221", "share_of_atoms": 0.083, "formation_energy_eV_per_atom": -0.024, "lies_below_the_elements_reference": true, "structure_is_by_analogy": true}], "energy_above_that_mixture_meV_per_atom": -43}, "structure": {"cell": {"a": 5.916, "b": 14.329, "c": 4.215}, "sites": [["Ga", "4g", 0.0072, 0.1879, 0], ["Po", "4g", 0.2298, 0.3536, 0], ["Cl", "4g", 0.2603, 0.0736, 0]], "relaxed_in": "r²SCAN+rVV10", "before_relaxation": {"source": "a guess, made by putting other elements into another crystal's structure, with its cell estimated from like compounds, by learned potentials and a fit to DFT's volumes", "space_group": "Pnnm", "cell": {"a": 6.004, "b": 15.172, "c": 4.183}, "sites": [["Ga", "4g", 0.0332, 0.1887, 0], ["Po", "4g", 0.2539, 0.3441, 0], ["Cl", "4g", 0.2711, 0.079, 0]]}}, "notes_on_the_results": {"notes": ["The strongest bonds, judged by their lengths, form layers, and the shortest contact between those is Cl–Cl at 3.53 Å.", "The formation energy is relative to α-Ga, simple cubic Po and Cl₂ molecules.", "The GaCl₃ in the mixture lies 5 meV per atom below a measured form, which is in space group C2/m (COD 8103997).", "Another structure of this formula, one built by analogy with a form of InTeCl, in space group P2_1/c, lies 26 meV per atom above the crystal.", "The relaxed crystal is itself among the listed phases, one built by analogy with a form of GaTeCl.", "No moments survive from a start with parallel spins.", "The band gap is direct, at Γ."]}, "run_times": {"relaxation_and_ground_state": ["The learned potential PET-MAD, first guess at the structure, which DFT may not use (12 atoms): 11 s on 4 vCPUs (AMD EPYC).", "Our DFT code, r²SCAN+rVV10 single point, 2 runs (12 atoms): 24 s (18 k-points) and 64 s (24 k-points, spin-polarised) on 4 vCPUs (Intel Xeon).", "Our DFT code, r²SCAN+rVV10 relaxation (12 atoms, 24 k-points, 22 steps): 9.0 min on 4 vCPUs (Intel Xeon).", "Our DFT code, r²SCAN+rVV10 relaxation (12 atoms, 112 k-points, 2 steps): 46 s on 16 vCPUs (Intel Xeon).", "Our DFT code, r²SCAN+rVV10 single point with band energies (12 atoms, 24 k-points, bands at 57 k-points): 26 s on 16 vCPUs (Intel Xeon).", "Our DFT code, r²SCAN+rVV10 single point with band energies (12 atoms, 24 k-points, bands at 4 k-points): 26 s on 4 vCPUs (Intel Xeon).", "Our DFT code, r²SCAN+rVV10+SOC single point with band energies, 2 runs (12 atoms, 18 k-points): 68 s (bands at 12 k-points) and 13 min (with a search for the band edges over many further k-points) on 16 vCPUs (Intel Xeon).", "Together these used 4.8 vCPU-hours."]}}